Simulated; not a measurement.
{"formula": "Sc(TeO3)F", "space_group": "Pnna", "property": "point defect", "of": {"defect": "O vacancy", "site": ["O", "8e", 0.0561, 0.5505, 0.5948]}, "method": {"name": "r²SCAN supercell at one k-point, searched from several starting structures in PBEsol, corrected for its size, and set against HSE06's band edges", "program": "VASP 6.6.1, with our DFT code for the band edges and the permittivity, and pydefect 0.10.1 for the correction", "known_error": "Seven anion vacancies' levels were 0.6 eV from measured ones on average; formation energies were 0.5 eV off for Schottky and Frenkel pairs, nearly all in halides, and a like calculation of neutral oxygen vacancies was 0.8 eV off."}, "notes": ["The remaining notes are on the crystal's structure and ground state.", "The gap in r²SCAN is typically 20 to 30% too narrow, by our tests."], "caution": "Some of these results are doubtful; see the notes after them.", "structure": {"cell": {"a": 5.796, "b": 22.125, "c": 5.538}, "sites": [["Sc", "4c", 0.25, 0, 0.1776], ["Sc", "4d", 0.072, 0.25, 0.25], ["Te", "8e", 0.2067, 0.6076, 0.8046], ["O", "8e", 0.0455, 0.1606, 0.3508], ["O", "8e", 0.0561, 0.5505, 0.5948], ["O", "8e", 0.1367, 0.5608, 0.0749], ["F", "8e", 0.1849, 0.7315, 0.5019]], "relaxed_in": "r²SCAN", "starting_structure": "a measured one from the Crystallography Open Database"}, "values": {"host_band_gap_eV": 4.59, "stable_charges": [2, 0, -2], "transition_levels": [{"charges": "+2/0", "above_valence_band_eV": 2.22, "below_conduction_band_eV": 2.37}, {"charges": "0/-2", "above_valence_band_eV": 3.25, "below_conduction_band_eV": 1.35}], "formation_energy_with_fermi_level_at_valence_band_top_eV": {"+2": -1.98, "+1": 0.36, "0": 2.46, "-1": 5.98, "-2": 8.96}, "formation_energy_with_fermi_level_in_mid_gap_eV": 2.46, "growth_for_these_energies": {"favours_the_defect": "most", "chemical_potentials_from_elements_at_0_K_eV": {"O": -1.67}, "in_equilibrium_with": ["elemental Te", "solid ScOF from the Materials Project"]}, "opposite_growth": {"chemical_potentials_from_elements_at_0_K_eV": {"O": -1.1}, "in_equilibrium_with": ["O₂ gas at 1000 K and 1 bar"], "adds_to_formation_energy_eV": 0.57}, "capture_of_a_carrier": {"charge_before": 1, "captures": "hole", "zero_phonon_line_eV": 2.34, "relaxation_energy_eV": 1.79, "mean_phonon_energy_meV": 39, "huang_rhys_factor": 46.5, "classical_barrier_to_nonradiative_capture_eV": 0.04, "emission_peak_if_radiative_eV": null, "emission_width_at_300_K_eV": null}}, "ground_state": {"method": "r²SCAN", "program": "our DFT code", "energy_above_hull_meV_per_atom": 0, "magnetic_order": "none"}, "notes_on_the_results": {"notes": ["Charges from +2 to −2 were calculated, in a supercell of 192 atoms whose images lie 11.6 Å apart. There, at one mean-value k-point, away from Γ, VASP relaxed 14 defect structures with PBEsol, and then, with r²SCAN, the best at each charge that the defect held. A relaxation stops, often at its first step in the second functional, once it is predicted to gain under 4 meV more in the first or 8 meV in the second, and that gain is counted. One that runs out of steps may have up to 50 meV left. The size correction (after Kumagai and Oba) uses a static permittivity taken as 11.1 to 14.3 by axis. In our DFT code's perturbation theory with r²SCAN a polar vibration is too near zero in frequency to fix the permittivity, and that vibration is taken as real and very soft. Of three sites it is on the one that is lowest at a charge of +2, by 0.06 and 0.23 eV in PBEsol. Its other charges were started only there, and on another site its levels may differ.", "Aligned by the mean electrostatic potential, HSE06's valence-band top lies 0.50 eV below r²SCAN's, and its conduction-band bottom 0.38 eV above r²SCAN's, whose gap is 3.72 eV with the supercell's settings. These values leave out spin–orbit coupling, which narrows the ground state's gap by 0.02 eV. Unless it is said below, a deep level stays put while those edges move, so its depth changes by that edge's shift.", "The level (+2/0) takes more than one electron at once (negative U), and there the charge +1 lies 0.12 eV higher. The level (0/−2) takes more than one electron at once (negative U), and there the charge −1 lies 0.27 eV higher.", "At a charge of +2, its nearest Te (at first 1.93 Å away) moves about 0.45 Å outwards, and its 2 nearest Sc (at first 2.15 to 2.19 Å away) move about 0.25 Å outwards. At a charge of 0, its nearest Te (at first 1.93 Å away) moves about 0.35 Å inwards, and its 2 nearest Sc (at first 2.15 to 2.19 Å away) move about 0.15 Å outwards. At a charge of −2, its nearest Te (at first 1.93 Å away) moves about 0.85 Å inwards, and its 2 nearest Sc (at first 2.15 to 2.19 Å away) move about 0.1 Å outwards.", "At a charge of +1 the defect can capture a hole from the valence-band top, which frees 2.34 eV. The atoms then move, by 6.0 amu^½ Å in mass-weighted distance, and give 1.79 eV to phonons, so the emission peaks at 0.55 eV. Of that relaxation, 0.18 eV is the correction for the cell's size, mostly for the ions' polarisation beyond it. The motion and its forces are only those within the cell. By the forces that set off that motion, the phonons' mean energy is 39 meV, and so the Huang–Rhys factor is 46. That makes the band 0.62 eV wide at half its height in the cold, and 0.78 eV at 300 K. The two states' parabolas cross 0.04 eV up, which is the classical barrier to capture without light. Any error in HSE06's gap passes into these energies. This capture is at the level (+2/+1), 2.34 eV above the valence-band top and 2.26 eV below the conduction-band bottom. That isn't among the levels above, since the state at a charge of +1 misses being stable by 0.12 eV where it comes nearest. In that state, with one unpaired electron and 52% of the atoms' spin on one Te, its nearest Te (at first 1.93 Å away) moves about 0.05 Å outwards, and its 2 nearest Sc (at first 2.15 to 2.19 Å away) move about 0.25 Å outwards. Stiff modes rule the phonons' mean energy, so the Huang–Rhys factor is a lower bound. By these energies so much of what the capture frees goes to phonons that it would hardly give light, so its peak and width are only for information. The hole is taken from its band's edge, though by this method it first traps itself in this crystal, by 0.59 eV, which would lower the zero-phonon line by as much. In our tests in GaN, this method's emission peaks were 0.15 to 0.9 eV too low.", "F₂ and O₂ are taken as no richer than at 1000 K and 1 bar, and all else is at 0 K. With the Fermi level less than 0.99 eV above the valence-band top, or less than 0.12 eV below the conduction-band bottom, its energy is below zero, so it would form until it had pushed the Fermi level back.", "HSE06 often makes so wide a gap too narrow, by a few tenths of an eV or, in the widest, by over 2 eV, so levels may lie further from one edge or both than is given, and one just inside the true gap may be missed. The edges' error also passes into the formation energies of charged states, and of those with a shallow or localised carrier."]}, "run_times": {"this_property": ["Our DFT code, r²SCAN single point (48 atoms, 18 k-points): 24 s on 4 vCPUs (Intel Xeon).", "Our DFT code, HSE06 single point with band energies (48 atoms, 12 k-points, bands at 1 k-point): 3.4 min on 32 vCPUs (Intel Xeon).", "Our DFT code, r²SCAN single point with band energies (48 atoms, 30 k-points, bands at 4 k-points): 24 s on 16 vCPUs (Intel Xeon).", "Our DFT code, r²SCAN DFPT Γ-point phonons, permittivity and Born charges with their ground state (48 atoms, 18 k-points, further k-points of its own for the field's response): 3.6 min on 16 vCPUs (AMD EPYC).", "pydefect, finite-size charge corrections, 17 runs: 2 to 4 s each on 4 vCPUs (AMD EPYC), summing to 46 s.", "Its runs, timed or not, include those on the perfect crystal, and any on an element, but not those behind its hull of competing phases."]}}